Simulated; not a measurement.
{"formula": "AgInCr4S8", "space_group": "F-43m", "property": "phonon spectrum", "method": {"name": "harmonic phonons by finite displacements in r²SCAN", "program": "The DFT code for the forces and phonopy 4.13 for the interpolation, with our own scripts for the force constants and sums", "known_error": "In our tests of r²SCAN on magnetic insulators, mostly with a U, the highest optical frequency at Γ, without any longitudinal shift, was typically 1% from the measured one and at worst 35% (17 crystals), and the entropy, which lacks the spins' part, up to 22% too low (4)."}, "notes": ["The force constants are from frozen waves at 3 distinct wavevectors, on a superlattice that is at least 14 Å across.", "The LO–TO splitting is from Born charges and ε∞ found by perturbation theory with PBEsol+U, on the crystal as relaxed in PBEsol+U, with a U of 2.8 eV on Cr, so the longitudinal modes and the highest frequency are less sure than the rest.", "The sums over the modes are given whether or not the crystal survives to each temperature, and leave out anharmonicity, thermal expansion and the spins' part.", "An instability between the calculated wavevectors could be missed, as could a weak one to a uniform strain.", "The Debye temperature is that of a Debye spectrum with the same mean frequency, and can lie far from the usual one, which rests on the sound waves.", "The dispersion's lines are in the reciprocal axes of the conventional cell, and run from Γ up to the wave that doubles the primitive cell. A point with * is interpolated, which is least sure for the lowest branches, and can make a real mode imaginary. At ζ = 0 the longitudinal modes have their shift for that direction.", "The remaining notes are on the crystal's structure and ground state.", "r²SCAN can choose the wrong magnetic order, or give one to a crystal that really has none."], "caution": "The crystal's structure or ground state is in some doubt; see the notes after the results.", "structure": {"cell": {"a": 10.245}, "sites": [["Ag", "4a", 0, 0, 0], ["In", "4c", 0.25, 0.25, 0.25], ["Cr", "16e", 0.6291, 0.6291, 0.6291], ["S", "16e", 0.3891, 0.3891, 0.3891], ["S", "16e", 0.8606, 0.8606, 0.8606]], "relaxed_in": "r²SCAN", "starting_structure": "a calculated one from the Materials Project"}, "values": {"has_imaginary_modes": false, "highest_frequency_cm-1": 387, "optical_frequencies_at_gamma_cm-1": [88, 88, 88, 111, 111, 111, 130, 130, 130, 204, 204, 225, 225, 225, 234, 234, 234, 245, 245, 276, 276, 276, 301, 301, 301, 301, 301, 303, 320, 320, 320, 343, 343, 343, 367, 367, 367, 375, 384], "frequencies_at_zone_boundary_cm-1": {"L": [58, 58, 77, 77, 86, 107, 107, 114, 120, 160, 160, 161, 178, 178, 182, 221, 221, 236, 244, 244, 253, 253, 261, 279, 279, 294, 297, 297, 303, 303, 318, 321, 321, 329, 344, 344, 354, 354, 354, 371, 381, 387], "X": [67, 67, 88, 90, 90, 111, 111, 113, 153, 156, 167, 167, 174, 175, 175, 177, 230, 232, 241, 245, 254, 254, 261, 281, 281, 296, 296, 299, 302, 302, 320, 324, 324, 338, 340, 340, 355, 358, 358, 364, 368, 380]}, "dispersion_cm-1": {"(ζ, 0, 0)": {"ζ = 0": [0, 0, 0, 88, 88, 88, 111, 111, 112, 130, 130, 130, 204, 204, 225, 225, 225, 234, 234, 234, 245, 245, 276, 276, 282, 301, 301, 301, 301, 301, 303, 320, 320, 327, 343, 343, 350, 367, 367, 372, 375, 384], "ζ = 1/2*": [48, 48, 78, 87, 87, 96, 112, 112, 115, 139, 139, 141, 191, 197, 208, 208, 232, 235, 244, 244, 245, 251, 260, 280, 280, 298, 298, 301, 301, 301, 312, 322, 322, 330, 342, 342, 354, 364, 364, 368, 373, 383], "ζ = 1": [67, 67, 88, 90, 90, 111, 111, 113, 153, 156, 167, 167, 174, 175, 175, 177, 230, 232, 241, 245, 254, 254, 261, 281, 281, 296, 296, 299, 302, 302, 320, 324, 324, 338, 340, 340, 355, 358, 358, 364, 368, 380]}, "(ζ, ζ, 0)": {"ζ = 0": [0, 0, 0, 88, 88, 88, 111, 111, 112, 130, 130, 130, 204, 204, 225, 225, 225, 234, 234, 234, 245, 245, 276, 276, 282, 301, 301, 301, 301, 301, 303, 320, 320, 327, 343, 343, 350, 367, 367, 372, 375, 384], "ζ = 1/2*": [55, 65, 79, 84, 89, 107, 108, 120, 131, 132, 142, 160, 176, 191, 210, 211, 212, 238, 238, 245, 249, 254, 260, 279, 284, 294, 297, 300, 302, 304, 316, 320, 323, 331, 344, 345, 351, 353, 362, 371, 377, 383], "ζ = 1": [67, 67, 88, 90, 90, 111, 111, 113, 153, 156, 167, 167, 174, 175, 175, 177, 230, 232, 241, 245, 254, 254, 261, 281, 281, 296, 296, 299, 302, 302, 320, 324, 324, 338, 340, 340, 355, 358, 358, 364, 368, 380]}, "(ζ, ζ, ζ)": {"ζ = 0": [0, 0, 0, 88, 88, 88, 111, 111, 112, 130, 130, 130, 204, 204, 225, 225, 225, 234, 234, 234, 245, 245, 276, 276, 282, 301, 301, 301, 301, 301, 303, 320, 320, 327, 343, 343, 350, 367, 367, 372, 375, 384], "ζ = 1/4*": [36, 36, 74, 85, 85, 97, 109, 109, 122, 125, 142, 142, 194, 194, 220, 222, 222, 231, 241, 241, 249, 249, 269, 278, 278, 298, 298, 298, 303, 303, 310, 320, 320, 329, 343, 343, 354, 362, 362, 372, 377, 386], "ζ = 1/2": [58, 58, 77, 77, 86, 107, 107, 114, 120, 160, 160, 161, 178, 178, 182, 221, 221, 236, 244, 244, 253, 253, 261, 279, 279, 294, 297, 297, 303, 303, 318, 321, 321, 329, 344, 344, 354, 354, 354, 371, 381, 387]}}, "density_of_states": {"bin_width_cm-1": 20, "percent_of_modes": [0, 0, 2, 4, 6, 7, 4, 5, 3, 4, 4, 4, 9, 4, 10, 8, 7, 10, 7, 2]}, "mean_frequency_cm-1": 238, "mean_frequency_by_element_cm-1": {"Ag": 92, "In": 130, "Cr": 234, "S": 272}, "debye_temperature_of_the_mean_frequency_K": 456, "widest_gap_cm-1": 8, "branch_groups": [{"branches": 25, "range_cm-1": [0, 285], "kinetic_energy_percent": {"S": 48, "Cr": 29, "Ag": 12, "In": 11}}, {"branches": 17, "range_cm-1": [293, 387], "kinetic_energy_percent": {"S": 71, "Cr": 27}}], "zero_point_energy_meV_per_atom": 44.2, "vibrational_free_energy_meV_per_atom": {"50 K": 44, "100 K": 42, "200 K": 29, "298 K": 6, "600 K": -103, "1000 K": -306}, "vibrational_entropy_J_per_K_mol_atoms": {"50 K": 2.0, "100 K": 7.0, "200 K": 17.7, "298 K": 26.0, "600 K": 42.3, "1000 K": 54.8}, "isochoric_heat_capacity_J_per_K_mol_atoms": {"50 K": 4.1, "100 K": 11.1, "200 K": 19.3, "298 K": 22.1, "600 K": 24.2, "1000 K": 24.7}, "isochoric_specific_heat_at_298_K_J_per_g_K": 0.45, "mean_on_site_force_constant_N_per_m": {"Ag": 68, "In": 156, "Cr": 191, "S": 152}, "rms_displacement_along_one_axis_at_298_K_Å": {"Ag": 0.109, "In": 0.085, "Cr": 0.078, "S": 0.083}, "rms_displacement_along_one_axis_at_0_K_Å": {"Ag": 0.044, "In": 0.038, "Cr": 0.042, "S": 0.048}}, "ground_state": {"method": "r²SCAN", "program": "dft", "energy_above_hull_meV_per_atom": 0, "magnetic_order": "ferromagnetic"}, "notes_on_the_results": {"notes": ["The optical frequencies at Γ are without the shift of the longitudinal modes, which takes none above the highest.", "The zone's boundary is listed only where a wave doubles the cell. The softest mode there has 39% of its kinetic energy on Ag, 28% on S and 24% on Cr, and moves the atoms mostly across the wavevector. Ag moves furthest.", "The forces are those of its calculated ferromagnetic order at 0 K.", "The remaining notes are on the crystal's structure and ground state.", "The gap depends on the magnetic order: on the k-points of the final runs in r²SCAN, an order with opposed spins at +5.1 meV per Cr has a gap about 0.7 eV wider than the given order's.", "Without a U, the gap in r²SCAN of a compound with moments on an open d shell can be several times too narrow."]}, "run_times": {"this_property": ["r²SCAN single point (14 atoms, 6×6×6 k-mesh, spin-polarised): 35 s on 4 vCPUs (AMD EPYC).", "r²SCAN single point, 24 runs (spin-polarised): from 31 s (14 atoms, 6×6×6 k-mesh) to 1.8 min (28 atoms, 108 k-points) on 16 vCPUs (AMD EPYC), summing to 30 min.", "PBEsol+U single point, 3 runs (14 atoms, spin-polarised): from 14 s (4×4×4 k-mesh) to 22 s (6×6×6 k-mesh) on 4 vCPUs (AMD EPYC), summing to 51 s.", "PBEsol+U relaxation (14 atoms, 4×4×4 k-mesh, spin-polarised, 6 steps): 24 s on 4 vCPUs (AMD EPYC).", "PBEsol+U single point with band energies, 2 runs (14 atoms, 5×5×5 k-mesh, spin-polarised): 14 s (bands at 2 k-points) and 33 s (bands at 33 k-points) on 4 vCPUs (AMD EPYC).", "PBEsol+U DFPT permittivity and Born charges with their ground state (14 atoms, 5×5×5 k-mesh, 6×6×6 k-mesh for the density and further k-points of its own for the field's response, spin-polarised): 3.0 min on 16 vCPUs (AMD EPYC).", "phonopy, phonon spectrum and thermal properties from given force constants (14 atoms): 3 s on 4 vCPUs (Intel Xeon).", "phonopy, phonon density of states from given force constants (14 atoms): 2 s on 4 vCPUs (Intel Xeon).", "phonopy, phonon dispersion from given force constants (14 atoms): 2 s on 4 vCPUs (Intel Xeon).", "Together these used 8.8 vCPU-hours."]}}